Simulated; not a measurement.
{"material": "amorphous As₃₆Se₆₄", "family": "selector and phase-change alloys", "design": {"base": "Se", "second": "As", "second_percent": 36, "third": null, "third_percent": 0, "fourth": null, "fourth_percent": 0}, "nominal_atomic_percent": {"As": 36.0, "Se": 64.0}, "method": "One cell of this glass, which learned potentials quenched from the melt and DFT then relaxed. One cell's values scatter about the glass's. The melts were cooled under a load, which was chosen to bring six trial glasses near their measured densities. So fast a quench leaves more disorder than a real glass has, and the composition may really crystallise or unmix. VASP then calculated the cells in r²SCAN+rVV10 at one k-point, without spin. A cell counts as relaxed if no force is over 0.15 eV/Å. A learned potential proposes how the ions follow a strain or a field, and directions in which it slides are pinned. That can leave one cell's modulus a fifth too high. The moduli are Voigt's averages, an upper bound. Neighbours are counted within 0.4 Å of the sum of their covalent radii but not across four-membered rings, and their means are over the atoms. The mean bond length averages each kind of bond's median. The formation energy is from the elements' crystals and molecules, whose runs had their own cutoff and k-meshes, with no correction. The electrons' responses are plain r²SCAN's. The spectrum is of independent electrons on a finer mesh, with the empty bands raised by HSE06's shift. Tauc's line is fitted where α is 100,000 to 400,000 per cm. The index is at 1550 nm, from that spectrum alone. The index leaves out the defects' absorption, below the Tauc gap or under 0.25 eV in r²SCAN. A nearly gapless cell's index can be a fifth from the others'.", "check_against_measurements": {"summary": "Against measurements on chalcogenide films and glasses, this method's mean error, and its root-mean-square error in a change, were: density 3% low and 4% (32 cases, and 1 with no value); Young's modulus 14% low and 20% (32 cases); index 7% high and 11% (18 cases); dielectric constant κ 4% high and 24% (8 cases, and 2 with no value); Tauc gap 22% low and 29% (27 cases). Over amorphous materials of all sorts, they were 1% high and 2% for 50 bond lengths, and 1% high and 13% for 53 coordination numbers. Between like materials the Tauc gap did no better than predicting no change. There were too few cases to judge dielectric constant κ. No formation energy or thermal conductivity was compared.", "properties": {"density": {"bar": "met", "least_change_taken_as_resolved": "10%"}, "Young's modulus": {"bar": "missed, with an error in a change of 20%, against a bar of 13% and 44% for predicting no change", "least_change_taken_as_resolved": "22%"}, "refractive index": {"bar": "missed, with an error in a change of 11%, against a bar of 3.5% and 22% for predicting no change", "least_change_taken_as_resolved": "13%"}, "mean bond length": {"bar": "missed, with an error in a change of 2.7% among films, against a bar of 2% and 22% for predicting no change", "least_change_taken_as_resolved": "4%"}, "mean coordination number": {"bar": "missed, with an error in a change of 13% (15% among films), against a bar of 10% and 69% for predicting no change", "least_change_taken_as_resolved": "17%"}}, "failed": {"Tauc gap, between like materials": "an error in a change of 29%, against a bar of 9% and 24% for predicting no change"}}, "atoms_in_the_cell": {"As": 36, "Se": 64}, "density_g_per_cm3": 4.445, "youngs_modulus_gpa": 15.463, "mean_coordination": 2.36, "mean_bond_length_angstrom": 2.419, "formation_energy_ev_per_atom": -0.023, "static_dielectric_constant": 11.487, "refractive_index": 2.843, "tauc_gap_ev": 1.484, "bulk_modulus_gpa": 12.95, "shear_modulus_gpa": 5.943, "electronic_dielectric_constant": 7.735, "hse06_gap_between_levels_at_gamma_ev": 1.453, "failures": [], "structure_from_the_learned_potential": {"cubic_cell_side_angstrom": 14.238, "positions_angstrom": {"As": [[10.977, 0.034, 5.193], [12.429, 8.69, 5.095], [3.069, 13.261, 11.724], [8.856, 11.263, 7.846], [12.34, 7.802, 11.852], [10.757, 4.432, 7.126], [5.92, 0.569, 9.925], [6.852, 8.387, 0.168], [3.489, 0.615, 5.18], [13.987, 4.899, 1.374], [6.621, 0.631, 6.371], [13.612, 2.663, 0.222], [7.29, 4.403, 10.576], [0.318, 5.921, 4.591], [0.247, 10.237, 12.664], [4.5, 5.422, 8.492], [5.086, 5.674, 4.243], [2.696, 12.206, 2.785], [6.008, 12.676, 1.361], [13.797, 4.221, 11.309], [2.626, 7.986, 6.156], [9.36, 0.672, 1.072], [10.707, 4.087, 14.03], [0.766, 9.374, 2.898], [5.864, 2.455, 3.407], [3.743, 10.548, 8.824], [11.408, 2.997, 3.867], [9.75, 10.344, 11.522], [10.547, 5.353, 10.995], [14.218, 4.032, 7.884], [4.365, 3.866, 12.493], [11.266, 10.897, 5.34], [11.571, 13.05, 13.022], [3.965, 7.308, 11.342], [1.982, 14.001, 8.308], [3.683, 10.207, 13.666]], "Se": [[12.55, 1.811, 5.671], [1.566, 13.771, 4.223], [12.727, 8.614, 2.687], [3.799, 3.107, 0.476], [4.868, 9.219, 1.309], [12.511, 9.295, 13.752], [8.646, 9.91, 0.732], [8.32, 0.1, 9.783], [9.362, 1.677, 4.422], [11.642, 5.529, 1.489], [12.148, 13.686, 3.179], [7.954, 10.412, 9.902], [9.704, 7.137, 9.555], [5.456, 13.499, 7.934], [2.376, 8.604, 8.609], [3.51, 2.641, 3.884], [13.858, 9.173, 10.588], [3.894, 9.913, 5.386], [2.225, 6.776, 3.498], [11.143, 10.466, 7.772], [5.004, 9.414, 11.79], [12.546, 5.764, 8.085], [5.698, 7.124, 9.659], [2.92, 11.592, 6.744], [0.369, 9.782, 5.309], [2.634, 0.922, 10.276], [6.547, 2.827, 12.252], [9.294, 5.839, 13.002], [0.504, 1.174, 1.51], [2.099, 11.495, 10.339], [13.039, 0.948, 10.18], [1.304, 4.767, 9.75], [13.762, 13.794, 8.471], [6.856, 4.13, 4.838], [10.779, 11.918, 2.522], [9.064, 10.151, 4.644], [4.982, 6.834, 6.466], [1.848, 8.645, 13.628], [5.617, 4.1, 1.628], [0.589, 11.637, 1.77], [10.047, 0.693, 12.987], [8.652, 1.083, 7.645], [13.595, 14.183, 12.244], [6.107, 3.641, 8.548], [11.127, 12.179, 10.825], [13.909, 6.179, 12.72], [10.864, 5.141, 4.835], [2.329, 1.722, 6.974], [6.903, 0.6, 0.817], [0.118, 3.782, 3.481], [7.962, 9.418, 6.601], [3.772, 13.624, 1.119], [8.452, 11.468, 13.244], [7.729, 6.987, 1.947], [9.031, 3.096, 1.207], [1.052, 3.053, 12.753], [5.855, 12.294, 3.823], [1.613, 5.035, 6.429], [7.654, 13.096, 5.067], [6.533, 7.608, 3.853], [8.984, 6.026, 7.631], [9.44, 3.356, 10.251], [5.001, 6.088, 13.177], [5.465, 12.972, 11.434]]}}, "structure_relaxed_by_dft": {"cubic_cell_side_angstrom": 14.254, "positions_angstrom": {"As": [[11.009, 0.055, 5.246], [12.393, 8.449, 5.278], [2.932, 13.365, 11.666], [8.882, 11.194, 7.899], [12.474, 7.673, 11.754], [10.853, 4.286, 6.959], [5.904, 0.532, 9.937], [6.715, 8.385, 0.119], [3.494, 0.37, 5.063], [14.13, 4.771, 1.213], [6.627, 0.563, 6.357], [13.606, 2.502, 0.165], [7.318, 4.493, 10.655], [0.244, 5.897, 4.593], [0.055, 10.357, 12.667], [4.49, 5.444, 8.622], [5.152, 5.654, 4.411], [2.537, 12.459, 1.974], [6.256, 12.735, 1.393], [13.894, 4.165, 11.286], [2.978, 7.95, 6.351], [9.755, 0.502, 1.286], [10.712, 4.285, 14.143], [0.902, 9.276, 3.407], [5.807, 2.377, 3.421], [3.688, 10.672, 8.83], [11.28, 2.947, 3.582], [9.693, 10.248, 11.542], [10.596, 5.257, 10.949], [0.072, 3.99, 7.773], [4.215, 4.126, 12.633], [11.489, 10.704, 5.617], [11.663, 12.944, 12.961], [3.622, 7.498, 11.578], [1.767, 13.919, 8.235], [3.66, 10.446, 13.797]], "Se": [[12.631, 1.814, 5.395], [1.664, 13.403, 4.03], [12.83, 8.83, 2.907], [3.686, 3.254, 0.571], [4.841, 9.328, 1.37], [12.437, 9.14, 13.658], [8.601, 9.764, 0.716], [8.268, 14.193, 9.763], [9.375, 1.569, 4.299], [11.91, 5.704, 1.447], [12.081, 13.584, 3.162], [7.877, 10.326, 9.91], [9.698, 6.967, 9.436], [5.391, 13.522, 7.933], [2.498, 8.545, 8.621], [3.461, 2.515, 3.957], [14.033, 9.149, 10.612], [4.004, 10.003, 5.495], [1.893, 7.028, 3.234], [11.199, 10.321, 7.945], [4.818, 9.578, 11.84], [12.639, 5.691, 7.899], [5.549, 6.937, 10.171], [2.791, 11.604, 6.751], [0.384, 9.337, 5.779], [2.537, 0.949, 10.083], [6.469, 3.242, 12.538], [9.532, 6.099, 12.956], [0.805, 1.311, 1.648], [1.961, 11.557, 10.33], [12.926, 1.0, 10.093], [1.37, 4.686, 9.695], [13.564, 13.827, 8.385], [6.86, 4.057, 4.863], [10.348, 12.435, 2.062], [9.288, 10.055, 4.697], [5.311, 6.872, 6.695], [1.711, 9.026, 13.91], [5.571, 4.133, 1.761], [0.681, 13.331, 0.691], [10.189, 0.549, 13.1], [8.554, 1.16, 7.781], [13.614, 14.118, 12.052], [6.041, 3.642, 8.711], [11.103, 12.063, 10.785], [14.13, 6.135, 12.666], [10.755, 5.036, 4.683], [2.08, 1.457, 6.674], [7.305, 0.609, 1.086], [0.164, 3.8, 3.43], [8.128, 9.322, 6.588], [4.202, 14.055, 1.252], [8.506, 11.422, 13.304], [7.585, 6.886, 1.856], [9.119, 3.447, 1.366], [1.057, 2.895, 12.744], [6.134, 12.02, 3.777], [1.72, 5.05, 6.332], [7.718, 12.984, 5.184], [6.6, 7.568, 3.862], [9.025, 5.786, 7.544], [9.383, 3.241, 10.479], [4.276, 6.339, 13.605], [5.319, 13.002, 11.474]]}}, "run_times": ["melt and quench on a learned NEP in LAMMPS, and an anneal on PET-MAD-S 1.6, 6 runs (100 atoms): 827 to 885 s each on 4 vCPUs (AMD EPYC, Intel Xeon).", "r²SCAN+rVV10 relaxation in VASP, 6 runs (100 atoms): 486 to 1,568 s each on 16 vCPUs (AMD EPYC).", "r²SCAN response to a field in VASP, 4 runs (100 atoms): 965 to 2,061 s each on 16 vCPUs (AMD EPYC).", "r²SCAN+rVV10 force constants in VASP, 4 runs (100 atoms): 371 to 847 s each on 16 vCPUs (AMD EPYC, Intel Xeon).", "r²SCAN+rVV10 elastic constants in VASP, 6 runs (100 atoms): 605 to 753 s each on 16 vCPUs (AMD EPYC, Intel Xeon).", "HSE06 levels in VASP, 4 runs (100 atoms): 133 to 297 s each on 16 vCPUs (AMD EPYC).", "r²SCAN optical spectrum in VASP, 4 runs (100 atoms): 310 to 749 s each on 16 vCPUs (AMD EPYC, Intel Xeon)."]}